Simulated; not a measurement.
{"formula": "SrEuN4", "space_group": "C2", "property": "band gap", "method": {"name": "HSE06, without phonons or spin–orbit coupling", "program": "dft", "known_error": "In our tests HSE06 left no gap in two magnets that are measured to have one of about 1 eV or more."}, "notes": ["The calculation keeps the crystal's symmetry, so it could miss a gap that needs orbitals or charges to order, or atoms to pair.", "The remaining notes are on the crystal's structure and ground state.", "r²SCAN puts Eu's filled 4f levels too high, which narrows the gap of a compound of divalent Eu or closes it, and its volume can be 5% too small.", "r²SCAN can choose the wrong magnetic order in a metal."], "caution": "The crystal's structure or ground state is in some doubt; see the notes after the results.", "values": {"band_gap_eV": 0.0}, "structure": {"cell": {"a": 6.585, "b": 4.087, "c": 6.679, "beta": 103.98}, "sites": [["Sr", "2a", 0, 0, 0], ["Eu", "2b", 0, 0.5968, 0.5], ["N", "4c", 0.1995, 0.1701, 0.6884], ["N", "4c", 0.2014, 0.441, 0.2087]], "relaxed_in": "r²SCAN", "starting_structure": "a calculated one from the Open Quantum Materials Database"}, "ground_state": {"method": "r²SCAN", "program": "dft", "energy_above_hull_meV_per_atom": 10, "band_gap_eV": 0.0, "magnetic_order": "antiferromagnetic"}, "notes_on_the_results": {"notes": ["The remaining notes are on the crystal's structure and ground state.", "In its magnetic order, a distortion shifts atoms by up to 0.01 Å, which is averaged out in the structure that is given."]}, "run_times": {"this_property": ["HSE06 single point with band energies, 2 runs (12 atoms, 96 k-points, bands at 10 k-points, spin-polarised): 21 to 33 min each on 16 vCPUs (Intel Xeon).", "PBEsol+U single point (12 atoms, 16 k-points, spin-polarised): 12 s on 4 vCPUs (Intel Xeon).", "PBEsol+U search for the lowest filling of the orbitals (12 atoms, 16 k-points, spin-polarised, light settings): 50 s on 4 vCPUs (Intel Xeon).", "PBEsol+U single point (12 atoms, 16 k-points, spin-polarised): 9 s on 4 vCPUs (Intel Xeon).", "Together these used 15 vCPU-hours."]}}